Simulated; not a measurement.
{"formula": "Re6RhPt", "space_group": "P-6m2", "property": "plasma frequency and Fermi velocity", "method": {"name": "r²SCAN", "program": "The DFT code and BoltzTraP2 26.3.1", "known_error": "In our tests on 28 metals, its plasma frequencies missed the measured ones by 13% in the median and were mostly too high, most of all in the magnets Fe and FeSn, at 1.7 and 2.6 times the measured."}, "notes": ["BoltzTraP2 interpolated the bands from 363 irreducible k-points. The sums over the Fermi surface are at 300 K, without spin–orbit coupling. The plasma frequency is Drude's, unscreened. All electrons are taken to have one mean free path λ, which isn't calculated. Correlations that make electrons heavier are left out."], "values": {"plasma_frequency_eV": 4.63, "rms_fermi_velocity_1e5_m_per_s": 4.82, "resistivity_times_mean_free_path_1e-16_ohm_m2": 12.2, "lowest_plasma_frequency_eV": 4.53, "highest_plasma_frequency_eV": 4.82, "resistivity_times_mean_free_path_along_best_axis_1e-16_ohm_m2": 11.4, "resistivity_times_mean_free_path_along_worst_axis_1e-16_ohm_m2": 12.7}, "structure": {"cell": {"a": 5.532, "c": 4.387}, "sites": [["Re", "3j", 0.5073, 0.4927, 0], ["Re", "3k", 0.8269, 0.1731, 0.5], ["Rh", "1a", 0, 0, 0], ["Pt", "1d", "1/3", "2/3", 0.5]], "relaxed_in": "r²SCAN", "starting_structure": "a calculated one from the Open Quantum Materials Database"}, "ground_state": {"method": "r²SCAN", "program": "dft", "energy_above_hull_meV_per_atom": 0, "magnetic_order": "none"}, "notes_on_the_results": {"notes": ["The plasma frequency is 4.53 eV in the ab plane and 4.82 along c, with a root mean square of 4.63. On their own k-mesh, these sums have 0.51 states per eV and atom at the Fermi level.", "The resistivity times λ is 12.7 × 10⁻¹⁶ Ω m² in the ab plane and 11.4 along c, with a harmonic mean of 12.2."]}, "run_times": {"this_property": ["r²SCAN single point with band energies, 2 runs (8 atoms, 441 k-points): 12 s (bands at 72 k-points) and 36 s (bands at 152 k-points) on 4 vCPUs (Intel Xeon).", "r²SCAN single point with band energies, 3 runs (8 atoms, 441 k-points): from 21 s (bands at 363 k-points) to 26 s (bands at 320 k-points) on 16 vCPUs (Intel Xeon), summing to 69 s.", "BoltzTraP2, band interpolation and Boltzmann transport, 3 runs (8 atoms, 8 bands): from 9 s (72 irreducible k-points) to 13 s (363 irreducible k-points) on 4 vCPUs (AMD EPYC), summing to 31 s.", "Together these used 24 vCPU-minutes."]}}